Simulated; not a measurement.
{"material": "amorphous SiO₂/largely crystalline HfO₂ with an oxide layer of 75% Ga and 25% Sn", "family": "dipole layers between amorphous silica and largely crystalline hafnia", "design": {"dopant": "Ga", "codopant": "Sn", "share": 25}, "added_cations_1e14_per_cm2": {"Ga": 5.44, "Sn": 1.81}, "method": "Learned potentials made this structure. NEP89 quenched the two films, and PET-MAD relaxed them, and then, with every mass set to 25 u, melted the middle of the stack at 5000 K, held it at 3200 K for 4.5 ps, cooled it to 1400 K in 9 ps and then to 100 K, and relaxed it. r²SCAN at 500 eV (PAW, Γ point, dipole correction) then relaxed it for up to 12 steps, towards 0.12 eV/Å. Atoms tagged 0 stayed where the potentials put them, and those tagged 2 moved as one body. The undoped stacks' and crystalline oxides' values were calculated beforehand in the DFT code, with the same PAW files. A threshold shift is the vacuum step of a blank, which is the same stack with a layer of HfO₂, less this stack's.", "check_against_measurements": "This method missed its check: for six elements, differences between mean shifts were 0.32 V off, where 0.25 was allowed and predicting no change gives 0.44. That supports a large change's direction, and not its size. The other quantities are unchecked. No measured shift was compared for Ga. No measured shift was compared for Sn.", "limits": "There is no silicon channel, gate metal or fixed charge, and the layer was put at the interface by hand. The potentials have no explicit long-range electrostatics. PET-MAD's energies favour large dipoles more than r²SCAN's do, so it probably exaggerates differences between layers. The slab's free faces can set its gap. The melt's height is fixed by an assumed volume for each oxide, which the added thickness mostly repeats.", "note": "This is one small glass. Its step scatters from glass to glass by 0.6 to 1.2 V, depending on the layer, so only the mean of many is a prediction. A state's shares are as the DFT code divides it among the atoms, and another division would give other shares.", "zero_of_the_shifts": "The blank only adds HfO₂ to HfO₂, which should shift nothing, yet its vacuum step lies 0.26 ± 0.05 V from that of the stack with no layer, for an unknown cause. So the zero of these shifts is unsure by about that much, and those from the blank were mostly more negative than the measured ones.", "threshold_shift_of_all_cells_V": {"mean": 0.078, "standard_error": 0.067, "cells": 119, "mean_from_the_stack_with_no_layer": 0.344}, "r2SCAN": {"vacuum_step_hafnia_less_silica_eV": -1.779, "slab_gap_eV": 3.736, "highest_filled_state_shares": {"O": 0.95, "Si": 0.04, "Hf": 0.0, "Ga": 0.01, "Sn": 0.0}, "lowest_empty_state_shares": {"O": 0.59, "Si": 0.03, "Hf": 0.09, "Ga": 0.1, "Sn": 0.18}, "threshold_shift_V": 0.811, "largest_force_left_eV_per_angstrom": 1.587, "dopants": {"Ga": {"effective_coordination_number": 4.06, "oxygen_bond_angstrom": 1.867, "share_of_its_oxygens_on_Si": 0.57, "share_of_its_oxygens_on_Hf": 0.38}, "Sn": {"effective_coordination_number": 5.21, "oxygen_bond_angstrom": 2.059, "share_of_its_oxygens_on_Si": 0.27, "share_of_its_oxygens_on_Hf": 0.64}}, "Si_O_Si_bridges": 40, "oxygens_on_one_Si": 16, "O_O_bonds": 0}, "structure_from_the_learned_potentials": {"cell_angstrom": [10.5, 10.5, 29.0], "elements": "O O O Si O O Si O O Si Si Si O O Si Si O Si O Si O Si Si Si O O Si O Si O O O Si Si O O Si O O Si O O Si O O O O O O O O O O Si O Si Si O O Si O O O O O O O O Si O O O O Hf Hf O O O O O O O O Hf Hf O O Hf O O O Hf O O O O Hf Hf O O O O Hf O Hf O O O Hf O Hf Hf O O O O O Hf Hf Hf O O O Hf Hf O O Hf O Hf O O O Hf O Hf O O O O Hf O Hf O O O O O Ga O Sn O O Ga Ga Ga Ga O O O Ga O O Sn O", "tags": "011011110011110001000010000011011101011110111101000011001110011110001010212112212221211212111111112222111222212212111221122122111222221121122211111111111111111111111", "positions_angstrom": [[9.99, 1.163, 5.594], [6.005, 1.825, 10.463], [7.234, 1.865, 14.929], [6.334, 0.602, 7.384], [10.277, 8.427, 9.561], [7.068, 4.026, 10.706], [2.422, 6.405, 14.008], [0.017, 9.528, 11.802], [8.33, 4.993, 8.087], [7.31, 4.896, 9.351], [10.26, 1.814, 9.514], [4.829, 7.145, 12.477], [7.882, 10.494, 11.347], [0.273, 2.821, 10.671], [10.016, 8.405, 7.975], [2.273, 7.023, 7.204], [2.165, 5.665, 6.306], [7.718, 6.502, 11.7], [5.89, 4.426, 8.67], [10.462, 2.546, 6.384], [2.137, 4.033, 8.376], [7.879, 7.685, 6.161], [1.594, 3.295, 11.507], [8.198, 4.75, 6.47], [9.816, 9.944, 7.474], [5.176, 10.099, 6.832], [4.969, 8.501, 7.054], [7.59, 0.715, 6.366], [5.576, 3.365, 10.99], [6.266, 6.379, 12.467], [8.616, 7.689, 7.599], [4.23, 4.201, 10.297], [0.522, 2.933, 14.342], [8.841, 9.476, 12.17], [2.608, 6.528, 8.729], [7.524, 6.348, 10.08], [9.007, 10.452, 6.149], [2.324, 8.919, 10.016], [2.704, 2.134, 11.429], [7.32, 0.91, 10.103], [2.876, 7.688, 14.958], [3.49, 7.952, 6.61], [6.059, 2.238, 18.821], [8.256, 8.018, 11.983], [8.645, 1.764, 9.692], [4.462, 10.147, 10.557], [8.546, 9.016, 5.397], [4.325, 10.042, 16.226], [6.987, 0.029, 8.749], [0.841, 7.789, 7.254], [8.214, 6.169, 5.627], [1.482, 3.083, 6.023], [3.618, 6.154, 12.961], [4.024, 8.714, 9.971], [6.249, 7.796, 6.316], [5.566, 3.624, 7.272], [2.861, 4.953, 9.563], [1.311, 3.638, 13.107], [0.616, 0.444, 9.747], [2.477, 4.132, 6.791], [10.492, 2.224, 7.966], [6.89, 5.093, 16.248], [8.858, 6.697, 14.979], [4.382, 7.499, 10.967], [7.499, 0.144, 17.668], [5.664, 2.043, 7.584], [4.088, 3.887, 6.643], [4.992, 8.235, 8.643], [0.813, 9.443, 10.292], [6.736, 4.058, 6.223], [1.897, 4.776, 10.853], [9.41, 3.754, 6.04], [3.463, 0.395, 21.589], [5.716, 9.518, 17.421], [2.051, 5.651, 22.074], [4.605, 0.669, 13.46], [4.56, 9.084, 19.036], [8.671, 2.153, 23.553], [8.673, 9.149, 23.554], [10.182, 6.09, 19.552], [0.936, 0.402, 21.788], [6.187, 3.903, 21.789], [0.614, 9.152, 23.6], [6.224, 5.196, 18.298], [9.967, 0.401, 23.181], [9.264, 4.027, 17.624], [9.786, 9.421, 16.331], [2.052, 9.151, 22.074], [9.746, 3.946, 14.671], [8.672, 5.653, 23.556], [9.427, 1.718, 16.419], [8.642, 0.267, 19.373], [4.836, 6.154, 19.299], [5.04, 1.001, 18.508], [7.212, 1.852, 19.912], [6.8, 3.027, 17.622], [3.352, 7.475, 19.496], [8.107, 3.405, 16.078], [8.715, 7.396, 21.596], [3.422, 9.149, 23.547], [8.715, 0.397, 21.597], [0.613, 2.152, 23.601], [1.02, 9.276, 17.161], [1.692, 0.538, 17.934], [7.25, 7.097, 15.895], [6.188, 0.404, 21.788], [3.462, 3.899, 21.59], [0.934, 3.901, 21.786], [4.715, 7.401, 23.175], [5.176, 3.533, 19.301], [7.303, 9.152, 22.081], [2.05, 2.152, 22.073], [7.564, 9.121, 20.009], [5.861, 2.152, 23.602], [2.299, 5.751, 20.017], [0.111, 1.474, 13.875], [7.628, 7.191, 17.845], [4.714, 0.4, 23.174], [9.967, 3.901, 23.18], [9.644, 4.248, 19.535], [9.893, 1.901, 19.287], [0.936, 7.401, 21.787], [6.188, 7.403, 21.79], [3.14, 4.089, 19.367], [4.715, 3.901, 23.175], [5.862, 5.651, 23.603], [2.194, 9.18, 19.977], [8.371, 0.081, 15.605], [2.394, 9.99, 12.832], [7.302, 2.153, 22.08], [3.42, 2.15, 23.544], [3.422, 5.653, 23.545], [0.615, 5.65, 23.6], [9.967, 7.401, 23.18], [1.183, 3.802, 18.63], [8.836, 7.534, 19.432], [3.464, 7.397, 21.589], [2.653, 2.15, 19.947], [9.961, 9.16, 18.896], [8.712, 3.9, 21.597], [7.302, 5.652, 22.082], [5.861, 9.154, 23.602], [3.265, 0.316, 19.433], [7.635, 5.354, 19.749], [5.371, 3.25, 12.576], [6.947, 9.118, 15.71], [9.094, 9.888, 13.733], [1.463, 2.871, 15.768], [3.468, 6.635, 16.517], [1.612, 9.888, 15.298], [3.645, 9.569, 14.429], [4.599, 2.785, 15.485], [0.927, 6.488, 13.501], [0.71, 10.271, 13.665], [3.621, 0.628, 11.85], [5.51, 2.178, 14.056], [3.206, 3.731, 15.892], [5.207, 7.256, 16.756], [3.65, 4.754, 17.436], [2.31, 7.636, 17.658], [9.798, 5.724, 13.78], [8.796, 5.49, 12.312], [4.982, 8.409, 13.459], [0.483, 2.253, 17.596], [2.626, 5.358, 15.262]]}, "structure_after_r2SCAN": {"cell_angstrom": [10.5, 10.5, 29.0], "elements": "O O O Si O O Si O O Si Si Si O O Si Si O Si O Si O Si Si Si O O Si O Si O O O Si Si O O Si O O Si O O Si O O O O O O O O O O Si O Si Si O O Si O O O O O O O O Si O O O O Hf Hf O O O O O O O O Hf Hf O O Hf O O O Hf O O O O Hf Hf O O O O Hf O Hf O O O Hf O Hf Hf O O O O O Hf Hf Hf O O O Hf Hf O O Hf O Hf O O O Hf O Hf O O O O Hf O Hf O O O O O Ga O Sn O O Ga Ga Ga Ga O O O Ga O O Sn O", "tags": "011011110011110001000010000011011101011110111101000011001110011110001010212112212221211212111111112222111222212212111221122122111222221121122211111111111111111111111", "positions_angstrom": [[9.99, 1.163, 5.594], [5.97, 1.92, 10.382], [7.061, 2.09, 14.644], [6.334, 0.602, 7.384], [10.266, 8.416, 9.558], [7.048, 4.088, 10.733], [2.223, 6.531, 13.659], [-0.042, 9.536, 11.77], [8.33, 4.993, 8.087], [7.31, 4.896, 9.351], [10.217, 1.826, 9.493], [4.857, 7.185, 12.509], [7.84, 10.631, 11.306], [0.203, 2.861, 10.626], [10.016, 8.405, 7.975], [2.273, 7.023, 7.204], [2.165, 5.665, 6.306], [7.645, 6.605, 11.532], [5.89, 4.426, 8.67], [10.462, 2.546, 6.384], [2.137, 4.033, 8.376], [7.879, 7.685, 6.161], [1.526, 3.369, 11.419], [8.198, 4.75, 6.47], [9.816, 9.944, 7.474], [5.176, 10.099, 6.832], [4.969, 8.501, 7.054], [7.59, 0.715, 6.366], [5.517, 3.45, 10.903], [6.254, 6.351, 12.405], [8.616, 7.689, 7.599], [4.198, 4.338, 10.245], [0.29, 3.064, 14.134], [8.765, 9.551, 12.071], [2.608, 6.528, 8.729], [7.357, 6.42, 9.944], [9.007, 10.452, 6.149], [2.301, 8.905, 10.024], [2.661, 2.238, 11.345], [7.28, 0.997, 10.047], [2.629, 7.815, 14.611], [3.49, 7.952, 6.61], [5.781, 2.551, 18.435], [8.071, 8.151, 11.799], [8.595, 1.844, 9.606], [4.329, 10.377, 10.302], [8.546, 9.016, 5.397], [4.198, 10.016, 16.189], [6.987, 0.029, 8.749], [0.841, 7.789, 7.254], [8.214, 6.169, 5.627], [1.482, 3.083, 6.023], [3.529, 6.258, 12.736], [4.02, 8.843, 9.921], [6.249, 7.796, 6.316], [5.566, 3.624, 7.272], [2.821, 5.002, 9.528], [1.22, 3.734, 12.988], [0.566, 0.453, 9.758], [2.477, 4.132, 6.791], [10.492, 2.224, 7.966], [6.716, 5.428, 15.838], [8.473, 6.902, 14.615], [4.54, 7.883, 11.112], [7.336, 0.535, 17.348], [5.664, 2.043, 7.584], [4.088, 3.887, 6.643], [4.992, 8.235, 8.643], [0.786, 9.446, 10.284], [6.736, 4.058, 6.223], [1.825, 4.849, 10.787], [9.41, 3.754, 6.04], [3.08, 0.736, 21.157], [5.762, 9.716, 17.369], [1.667, 5.993, 21.642], [4.641, 0.569, 13.256], [4.305, 9.312, 18.787], [8.288, 2.495, 23.122], [8.29, 9.49, 23.123], [9.784, 6.481, 19.043], [0.552, 0.744, 21.357], [5.803, 4.245, 21.357], [0.23, 9.494, 23.169], [5.778, 5.474, 17.788], [9.584, 0.743, 22.749], [8.874, 4.355, 17.317], [9.617, 9.752, 16.132], [1.668, 9.493, 21.643], [9.557, 4.149, 14.393], [8.289, 5.995, 23.124], [9.208, 2.065, 16.143], [8.44, 0.611, 19.042], [4.368, 6.285, 18.939], [4.864, 1.227, 18.221], [6.97, 2.25, 19.51], [6.407, 3.34, 17.169], [3.046, 7.759, 19.095], [7.85, 3.716, 15.74], [8.331, 7.738, 21.165], [3.038, 9.491, 23.115], [8.332, 0.739, 21.166], [0.229, 2.494, 23.17], [0.76, 9.505, 17.066], [1.463, 0.844, 17.6], [6.738, 7.464, 15.28], [5.804, 0.746, 21.357], [3.078, 4.24, 21.159], [0.55, 4.243, 21.354], [4.331, 7.743, 22.744], [4.849, 3.78, 18.936], [6.92, 9.494, 21.65], [1.666, 2.494, 21.642], [7.103, 9.507, 19.528], [5.477, 2.494, 23.17], [1.898, 6.072, 19.619], [-0.085, 1.588, 13.66], [7.044, 7.801, 17.417], [4.331, 0.742, 22.743], [9.584, 4.243, 22.748], [9.353, 4.615, 19.146], [9.674, 2.218, 19.008], [0.553, 7.743, 21.356], [5.804, 7.745, 21.359], [2.836, 4.425, 18.993], [4.331, 4.243, 22.743], [5.478, 5.993, 23.171], [1.85, 9.504, 19.473], [8.201, 0.36, 15.337], [2.339, 10.087, 12.747], [6.918, 2.494, 21.649], [3.036, 2.492, 23.113], [3.038, 5.995, 23.114], [0.231, 5.992, 23.169], [9.583, 7.742, 22.748], [0.855, 4.155, 18.253], [8.358, 7.831, 18.988], [3.08, 7.739, 21.158], [2.358, 2.459, 19.515], [9.614, 9.47, 18.664], [8.328, 4.242, 21.166], [6.919, 5.994, 21.651], [5.478, 9.496, 23.17], [3.042, 0.622, 19.024], [7.21, 5.801, 19.298], [5.209, 3.325, 12.466], [6.737, 9.486, 15.436], [8.974, 9.971, 13.613], [1.219, 3.029, 15.536], [3.088, 6.731, 16.178], [1.507, 10.04, 15.192], [3.556, 9.663, 14.391], [4.217, 2.698, 15.184], [0.741, 6.682, 13.129], [0.619, 10.388, 13.582], [3.52, 0.698, 11.722], [5.325, 2.193, 13.879], [2.954, 3.838, 15.496], [4.868, 7.086, 16.376], [3.406, 4.856, 17.025], [2.003, 7.795, 17.293], [9.631, 5.957, 13.577], [8.81, 5.645, 12.022], [5.174, 8.133, 13.856], [0.268, 2.501, 17.33], [2.314, 5.464, 14.905]]}, "run_times": ["melt and quench of 2 cells with the learned potential PET-MAD, 64 runs (165 atoms): 4,170 to 7,216 s each on 4 vCPUs (AMD EPYC).", "r²SCAN relaxation, 128 runs (165 atoms): 129 to 1,462 s each on 16 vCPUs (AMD EPYC, Intel Xeon).", "HSE06 single point, 4 runs (165 atoms): 573 to 1,313 s each on 16 vCPUs (AMD EPYC, Intel Xeon)."]}